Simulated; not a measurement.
{"formula": "Ba6N3IBr2", "space_group": "P-3m1", "property": "electric field gradients and quadrupole couplings", "method": {"name": "r²SCAN+rVV10", "program": "dft", "known_error": "In our tests on 74 crystals, 83 quadrupole couplings of various elements lay typically 10% from the measured ones, and within 25% four times in five, though small ones can be far off."}, "notes": ["The gradients are for atoms at rest. Vzz is the tensor's principal value of largest size. A coupling is the size of eQVzz/h, for the isotope's tabulated quadrupole moment Q (Stone, IAEA, INDC(NDS)-0833, 2021). A site's number counts its element's sites in the structure's order.", "Spin–orbit coupling is left out, which can move the gradients at and beside I. In our tests it moved some heavy elements' by next to nothing, and Bi's in Bi₂Se₃ by over half.", "The remaining notes are on the crystal's structure and ground state.", "The gap in r²SCAN+rVV10 is typically 20 to 30% too narrow, by our tests."], "values": {"sites": {"Ba1": {"Vzz_1e21_V_per_m2": 0.5, "asymmetry": 0.0, "isotope": "137Ba", "quadrupole_coupling_size_MHz": 2.83, "highest_NQR_line_MHz": 1.42}, "Ba2": {"Vzz_1e21_V_per_m2": 0.44, "asymmetry": 0.0, "isotope": "137Ba", "quadrupole_coupling_size_MHz": 2.52, "highest_NQR_line_MHz": 1.26}, "Ba3": {"Vzz_1e21_V_per_m2": 0.0}, "N1": {"Vzz_1e21_V_per_m2": 0.88, "asymmetry": 0.0, "isotope": "14N", "quadrupole_coupling_size_MHz": 0.437, "highest_NQR_line_MHz": 0.328}, "N2": {"Vzz_1e21_V_per_m2": 0.88, "asymmetry": 0.0, "isotope": "14N", "quadrupole_coupling_size_MHz": 0.433, "highest_NQR_line_MHz": 0.324}, "I": {"Vzz_1e21_V_per_m2": 14.5, "asymmetry": 0.0, "isotope": "127I", "quadrupole_coupling_size_MHz": 242, "highest_NQR_line_MHz": 72.5}, "Br": {"Vzz_1e21_V_per_m2": 4.54, "asymmetry": 0.0, "Vzz_axis": "along c", "isotope": "79Br", "quadrupole_coupling_size_MHz": 33.9, "highest_NQR_line_MHz": 17.0}}}, "structure": {"cell": {"a": 4.133, "c": 24.019}, "sites": [["Ba", "2c", 0, 0, 0.2658], ["Ba", "2d", "1/3", "2/3", 0.0606], ["Ba", "2d", "1/3", "2/3", 0.6131], ["N", "1a", 0, 0, 0], ["N", "2d", "1/3", "2/3", 0.3263], ["I", "1b", 0, 0, 0.5], ["Br", "2d", "1/3", "2/3", 0.8368]], "relaxed_in": "r²SCAN+rVV10", "starting_structure": "a guess, made by putting other elements into another crystal's structure, and relaxing or resizing it with learned potentials"}, "ground_state": {"method": "r²SCAN+rVV10", "program": "dft", "energy_above_hull_meV_per_atom": 1, "magnetic_order": "none"}, "notes_on_the_results": {"notes": ["By Löwdin's projections, Br's p orbital along the axis of Vzz holds 1.77 electrons, and the two across it 1.82 each on average. These counts move charge from anions to cations, so they compare only between sites with like neighbours, and to about 0.03 electron. In our tests an imbalance of under 0.2 electron followed the gradient poorly.", "At Ba3, Vzz is under 0.005 in size, and is counted as zero."]}, "run_times": {"this_property": ["r²SCAN+rVV10 single point with electric field gradients (12 atoms, 144 k-points): 30 s on 4 vCPUs (Intel Xeon).", "r²SCAN+rVV10 single point (12 atoms, 144 k-points): 41 s on 4 vCPUs (Intel Xeon).", "Together these used 4.7 vCPU-minutes."]}}